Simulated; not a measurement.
{"formula": "Rb2BaOs2O7", "space_group": "I4/mmm", "property": "a calculation that gave no result", "of": {"calculation": "magnetocrystalline anisotropy", "settings": {"functional": "r2SCAN", "self-consistent": false}}, "method": {"name": "magnetocrystalline anisotropy, for the crystal as relaxed in r²SCAN", "program": "dft"}, "notes": ["The remaining notes are on the crystal's structure and ground state.", "With spin–orbit coupling a gap in r²SCAN is usually too narrow, so it needn't be nearer the real one than the gap without.", "The magnetic orders were compared without spin–orbit coupling, which is strong on Os, and can change which is lowest.", "r²SCAN can choose the wrong magnetic order, or give one to a crystal that really has none."], "caution": "The crystal's structure or ground state is in some doubt; see the notes after the results.", "structure": {"cell": {"a": 3.948, "c": 22.432}, "sites": [["Rb", "4e", 0, 0, 0.1919], ["Ba", "2a", 0, 0, 0], ["Os", "4e", 0, 0, 0.4063], ["O", "2b", 0, 0, 0.5], ["O", "4e", 0, 0, 0.3235], ["O", "8g", 0, 0.5, 0.0892]], "relaxed_in": "r²SCAN", "starting_structure": "a calculated one from the Open Quantum Materials Database"}, "ground_state": {"method": "r²SCAN", "program": "dft", "energy_above_hull_meV_per_atom": 25, "magnetic_order": "antiferromagnetic"}, "notes_on_the_results": {"notes": ["The anisotropy is not settled, since the spins' response to spin–orbit coupling could not be solved in second variation. Self-consistent runs, which don't need that response, weren't made.", "The remaining notes are on the crystal's structure and ground state.", "Without a U, the gap in r²SCAN of a compound with moments on an open d shell can be several times too narrow."]}, "run_times": {"this_calculation": ["r²SCAN single point with force-theorem magnetic anisotropy, stopped by an error (24 atoms, 60 k-points, spin-polarised): 45 s on 16 vCPUs (Intel Xeon).", "r²SCAN single point (24 atoms, 60 k-points, spin-polarised): 19 s on 16 vCPUs (Intel Xeon).", "pymatgen, Ewald sums of magnetic dipoles: 2 s on 4 vCPUs (AMD EPYC).", "Together these used 17 vCPU-minutes."]}}